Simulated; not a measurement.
{"formula": "Sc6Pd7Al16", "space_group": "Fm-3m", "property": "surface energy and work function", "of": {"face": "(1 1 0)", "terminations": ["Sc2Pd3Al8, with 2 Al at 1.45 Å beneath it as cut", "2 Al, with 2 Sc at 0.23 Å beneath it as cut"]}, "method": {"name": "r²SCAN on a slab", "program": "dft", "known_error": "In our r²SCAN tests on four faces of Fe and Ni, work functions were 0.25 to 1.0 eV too low, and Fe's mean surface energy matched measurement; other magnets' are untested."}, "notes": ["The slab was started in the crystal's magnetic order, and no other was tried at the face.", "The surface stress is rough: in our test on one face of a metal, it went from 0.8 to 1.9 N/m with the mesh and the thickness.", "The cut breaks 16.5 Al–Al (2.76 to 2.98 Å), 12.9 Pd–Al (2.53 to 2.72 Å), 11.0 Sc–Al (2.95 to 3.14 Å), 7.3 Sc–Pd (3.18 Å) and 5.5 Sc–Sc (3.37 Å) bonds per nm², for the two new faces together.", "The slab's two sides differ, so its energy and stress are their means, and any pair of numbers is in the order of the terminations.", "The slab is bare and stoichiometric. A learned potential (PET-OMat) chose its cut and starting positions, from which r²SCAN relaxed it, with its middle held. A reconstruction may have been missed, and no other thickness was tried."], "caution": "The crystal's structure or ground state is in some doubt; see the notes after the results.", "values": {"mean_surface_energy_J_per_m2": 1.46, "work_function_eV": [4.31, 4.02], "mean_tensile_surface_stress_averaged_over_directions_N_per_m": 1.9, "outer_atoms_move_out_from_slab_middle_A": [{"Pd": -0.17, "Sc": -0.02, "Al": {"least": 0.01, "greatest": 0.16}}, {"Al": -0.02}]}, "structure": {"cell": {"a": 12.408}, "sites": [["Sc", "24e", 0.308, 0, 0], ["Pd", "4a", 0, 0, 0], ["Pd", "24d", 0, 0.25, 0.25], ["Al", "32f", 0.1202, 0.1202, 0.1202], ["Al", "32f", 0.3327, 0.3327, 0.3327]], "relaxed_in": "r²SCAN", "starting_structure": "a calculated one from the Materials Project", "slab": {"atoms": 87, "thickness_A": 13.2, "surface_cell": {"a": 8.77, "b": 12.41, "gamma": 90.0}}}, "ground_state": {"method": "r²SCAN", "program": "dft", "energy_above_hull_meV_per_atom": 6, "magnetic_order": "ferromagnetic", "kind_of_order_is_decided_in_this_method": false}, "notes_on_the_results": {"notes": ["Another cut of this face gives 1.5 J/m², as the mean of its two sides.", "The remaining notes are on the crystal's structure and ground state.", "The magnetic order is undecided, since the lowest states are too close to rank with confidence. DFT often gives a metal weak moments that the real one lacks, so this one's may not be real."]}, "run_times": {"this_property": ["The learned potential PET-OMat, first guess at the structure, which DFT may not use (29 atoms): 9 s on 4 vCPUs (AMD EPYC).", "The learned potential PET-OMat, screening and relaxations of candidate slabs, 4 runs: from 68 s (at most 96 atoms, 4 faces) to 2.4 min (at most 169 atoms, 3 faces) on 16 vCPUs, summing to 7.1 min.", "r²SCAN relaxation in a fixed cell (58 atoms, 25 k-points, spin-polarised, cell with vacuum, 5 steps): 3.5 min on 16 vCPUs (AMD EPYC).", "r²SCAN single point, 4 runs (spin-polarised): from 95 s (29 atoms, 490 k-points) to 6.7 min (58 atoms, 49 k-points, cell with vacuum) on 16 vCPUs, summing to 12 min.", "r²SCAN relaxation in a fixed cell, 3 runs (spin-polarised, cell with vacuum, 5 steps): from 2.4 min (58 atoms, 25 k-points) to 8.9 min (87 atoms, 15 k-points) on 16 vCPUs (AMD EPYC), summing to 16 min.", "r²SCAN single point, 3 runs (spin-polarised, cell with vacuum): from 2.5 min (58 atoms, 49 k-points) to 8.2 min (87 atoms, 35 k-points) on 16 vCPUs (AMD EPYC), summing to 18 min.", "Together these used 15 vCPU-hours.", "These runs were for 4 cuts of its faces together."]}}